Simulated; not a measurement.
{"formula": "ZrTiF6", "space_group": "R-3m", "property": "lattice thermal conductivity", "of": {"temperature_K": 600}, "method": {"name": "the phonons' Boltzmann equation with three-phonon, four-phonon and isotope scattering but none by spins, and wave-like tunnelling between branches, on forces from r²SCAN+U", "program": "The DFT code, phono3py 4.13 and FourPhonon 1.3, with our own scripts for the force constants", "known_error": "In our tests near 300 K, some in PBEsol, crystals that were too anharmonic for this method or had imaginary modes came out at 0.3 to 4 times the measured value."}, "notes": ["Those differ slightly, which adds to the error of any difference between the runs, and can by itself fail a check.", "Wavevectors q are in the reciprocal axes of the conventional cell.", "The remaining notes are on the crystal's structure and ground state.", "In our tests on five chlorides and bromides, the gap in r²SCAN with a U was up to 1.5 eV too narrow. We have tested no fluoride, whose gap may be several eV too narrow.", "r²SCAN+U can choose the wrong magnetic order, or give one to a crystal that really has none.", "With a U, an order of the d orbitals can distort a crystal far more than it really does."], "caution": "Some of these results are doubtful; see the notes after them.", "values": {}, "structure": {"cell": {"a": 5.866, "c": 14.2}, "sites": [["Zr", "3a", 0, 0, 0], ["Ti", "3b", 0, 0, 0.5], ["F", "18h", 0.1622, 0.8378, 0.082]], "relaxed_in": "r²SCAN+U (U = 1.4 eV on Ti)", "starting_structure": "a measured one from the Crystallography Open Database"}, "ground_state": {"method": "r²SCAN+U", "program": "dft", "energy_above_hull_meV_per_atom": 34, "magnetic_order": "antiferromagnetic"}, "notes_on_the_results": {"notes": ["The conductivity isn't settled, since at 600 K the calculated widths of its phonons are on average 21.1% of their frequencies, counting none as over 100%, and we trust this perturbation theory only up to 8%. Without four-phonon scattering, whose calculated rates are unsure once they are so high, the mean width would be 9.7%. The fitted force constants give no imaginary phonon.", "The solution itself came to 1.23 W/(m K), as a mean over directions. That and the figures below may be far off, and count as no values. In our tests, crystals that were too anharmonic mostly came out at 0.4 to 0.9 times their measured conductivities, but CuI at 4 times. The force constants were fitted to the forces in 52 randomly displaced supercells, with Born charges found by perturbation theory with PBEsol+U, on the crystal as relaxed in that, with a U of 4 eV on Ti.", "By direction, the solution came to 1.22 W/(m K) in the plane of a and b, and 1.23 along c.", "The forces are those of the antiferromagnetic state that was calculated, at 0 K. Its spins or orbitals then have less symmetry than the crystal, so the fit averages the force constants over their domains, and misses the harmonic forces by 11.1%. Heat that the spins carry is left out, and so is their scattering of phonons. That scattering would lower the lattice's part, above all where the spins are disordered. In our test at 300 K, MnF₂, MnO and MnTe, and NiO and Fe₂O₃ with a U, came out at 0.7 to 1.4 times their measured conductivities, but Cr₂O₃ at 3.4 times.", "The heat capacity is 2.25 MJ/(m³ K). In displacements as large as classical thermal motion's, the cubic forces are 30% of the harmonic ones. The strongest bonds set that figure, which says little of a loosely held atom. Over all the modes, most of which carry little heat, the phonons' widths are on average 21.1% of their frequencies, and would be 9.7% without four-phonon scattering. Four-phonon collisions make 40% of the scattering of those that carry the heat.", "Half of the heat is carried by phonons below 85 cm⁻¹, and nine tenths below 297, in a spectrum that reaches 624 and whose widest gap runs from 356 to 463. Half is carried by free paths of over 0.75 nm, in modes that hold 7.9% of the heat capacity. Half is carried by phonons that are faster than 3.2 km/s, and half by those that live longer than 0.23 ps. These medians follow whichever modes still carry the heat, so more scattering can raise them.", "By frequency, in steps of 50 cm⁻¹ from zero, the shares of the heat are 16, 43, 8, 6, 11, 7 and 8%, with 1% above 350. By branch, counted from the lowest at each wavevector, the first 6 carry 11, 19, 14, 7, 4 and 9%, and the other 18 together 36%.", "These are the 8 modes with the largest shares of the heat on this mesh of 1,215 wavevectors, each with its number of equivalent wavevectors, its frequency, speed and lifetime, and their joint share: branch 6 at q = (1/9, 0, 0), ×6, 47 cm⁻¹, 7.3 km/s, 0.92 ps, 2.4%; branch 2 at q = (1/9, 1/9, 2/5), ×12, 39 cm⁻¹, 5.3 km/s, 0.71 ps, 1.1%; branch 3 at q = (1/9, 0, 0), ×6, 28 cm⁻¹, 5.3 km/s, 0.68 ps, 0.9%; branch 3 at q = (1/9, 1/9, 2/5), ×12, 50 cm⁻¹, 6.1 km/s, 0.37 ps, 0.8%; branch 3 at q = (1/9, 2/9, 2/5), ×12, 62 cm⁻¹, 5.6 km/s, 0.36 ps, 0.6%; branch 1 at q = (2/9, 1/9, 0), ×12, 42 cm⁻¹, 4.5 km/s, 0.56 ps, 0.6%; branch 6 at q = (1/9, 0, 1/5), ×6, 49 cm⁻¹, 5.6 km/s, 0.42 ps, 0.6%; branch 1 at q = (2/9, 2/9, 1/5), ×12, 50 cm⁻¹, 3.5 km/s, 0.90 ps, 0.6%. The modes nearest Γ also stand for the longer waves that the mesh misses, so their shares, and those of the lowest frequencies, depend on the mesh. The four-phonon rates are sampled at random, so the lifetime and share of a mode that is scattered mostly that way can be far off.", "It would be 86% higher without four-phonon scattering, the same with one isotope of each element, and 5% lower by relaxation times, which treat every collision as resisting the flow. The rise without four-phonon scattering is more than those collisions' share suggests, partly since it rests on modes with little other scattering, which are sampled coarsely. Tunnelling between modes gives 48% of it, or 0.59 W/(m K), which is left out of the shares of the heat above. In grains of 100 nm, whose walls scatter every phonon, it is 1.22 W/(m K), or 99% as much. Of the heat in those grains, tunnelling aside, half is carried below 86 cm⁻¹ and nine tenths below 297, and the lowest three branches carry 44%. Tunnelling isn't calculated again for the mean values without four-phonon scattering, with one isotope of each element and in grains, but is held at 0.59 W/(m K).", "By the fitted force constants, the lowest optical mode at Γ is 11 cm⁻¹, with 100% of its kinetic energy on F; and the lowest mode of the waves that double the cell, at q = (0, 1/2, 1), is 25 cm⁻¹, with 100% of its kinetic energy on F. Under 40 cm⁻¹ the fit can be off by tens of cm⁻¹, and can hide a weak instability.", "At 600 K its phonons are strongly damped. Heat then also shifts their frequencies, which is left out, and can change the value by a third or more.", "A separate calculation of its harmonic spectrum, by frozen waves, found no imaginary mode at its own wavevectors.", "The remaining notes are on the crystal's structure and ground state.", "The crystal's structure is within 0.1 Å of space group Fm-3m.", "The crystal's relaxation began in space group Fm-3m with 8 atoms in the primitive cell, and didn't keep that symmetry."]}, "run_times": {"this_property": ["Drawing of randomly displaced supercells: 1 s on 4 vCPUs (AMD EPYC).", "r²SCAN+U single point, 50 runs (spin-polarised): from 41 s (48 atoms, 2×2×2 k-mesh) to 9.8 min (80 atoms, 6 k-points) on 16 vCPUs, summing to 3.2 h.", "r²SCAN+U single point, 6 runs (spin-polarised): from 14 min (48 atoms, 12 k-points) to 2.2 h (80 atoms, 9 k-points) on 16 vCPUs (AMD EPYC), summing to 4.5 h.", "r²SCAN+U single point, 2 runs (80 atoms, 2×2×2 k-mesh, spin-polarised): 26 to 33 min each on 32 vCPUs (AMD EPYC).", "r²SCAN+U single point, with its SCF unconverged, 3 runs (80 atoms, spin-polarised): from 14 min to 15 min (both of those: 2×2×2 k-mesh) on 16 vCPUs (AMD EPYC), summing to 43 min.", "PBEsol+U single point, 4 runs (16 atoms, spin-polarised): from 8 s (24 k-points, light settings) to 17 s (36 k-points) on 4 vCPUs (AMD EPYC), summing to 48 s.", "PBEsol+U search for the lowest filling of the orbitals, 2 runs (16 atoms, 8 k-points, spin-polarised, light settings): 6 to 39 s each on 4 vCPUs (AMD EPYC).", "PBEsol+U relaxation, 2 runs (16 atoms, spin-polarised): 13 s (36 k-points, 7 steps) and 18 s (150 k-points, 2 steps) on 16 vCPUs (AMD EPYC).", "PBEsol+U single point with band energies, 2 runs (16 atoms, 150 k-points, spin-polarised): 13 s (bands at 40 k-points) and 25 s (bands at 97 k-points) on 16 vCPUs (AMD EPYC).", "PBEsol+U DFPT permittivity and Born charges with their ground state (16 atoms, 60 k-points, 96-point k-mesh for the field's response in a reduced basis, spin-polarised): 3.4 min on 16 vCPUs (AMD EPYC).", "phono3py and FourPhonon, phonon Boltzmann transport with three-phonon scattering and randomly sampled four-phonon processes, after a fit of force constants to given forces (8 atoms, 1,215 three-phonon q-points): 3.2 min on 16 vCPUs (Intel Xeon).", "Together these used 168 vCPU-hours."]}}